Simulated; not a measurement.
{"material": "amorphous Ho₀.₉Ti₀.₁O₁.₅₅ on Ge", "family": "amorphous insulators on silicon, germanium and other cubic channels", "design": {"channel": "Ge", "host": "Ho", "guest": "Ti", "share": 0.1, "nitrogen": 0}, "what": "one cell of amorphous Ho₀.₉Ti₀.₁O₁.₅₅", "formula": "Ho36Ti4O62", "method": "Quenched from the melt with the learned potential PET-MAD, which also gave the vibrations, and relaxed with its cell in r²SCAN (our DFT code). The gap with vibrations is from one snapshot, so its difference from the gap at rest is noisy. A gap is at Γ. It passes over one filled level for every 20 anions, and up to as many empty ones that are spread over fewer than ten atoms. The optical permittivity is from r²SCAN in VASP.", "check_against_measurements": {"summary": "This method failed its check, against internal photoemission from one group on 12 channels and photoemission from seven groups on silicon. Between channels, a change in the insulator's conduction edge over the channel's valence edge was 0.68 eV off (root mean square), where 0.5 was allowed and predicting no change gives 0.70. A change of insulator was 0.69 eV off for electrons, against 0.64, and 0.87 for holes, against 0.92. Without silica, both were about twice as far off as predicting no change. Against internal photoemission, the conduction edges of insulators other than silica lay 0.5 eV too low on silicon, on average, and 0.5 eV too high on germanium. Barriers for holes were 0.7 eV too high on average, and Al₂O₃'s and HfO₂'s on silicon 0.9 to 2.3 eV too high. Nine of the alloy channels weren't compared, SiGe among them. The channel's gap, which the barrier for electrons subtracts, is unchecked, as are the density, the permittivity and the bonds.", "properties": {}}, "known_limit": "Where our DFT code holds a lanthanide's 4f shell in the core, it uses pslibrary's PAW files with an added f projector. That projector was set by agreement with VASP, so a repeat in VASP isn't wholly independent.", "caveats": ["The learned potential treated Ho as Y. DFT has Ho with its 4f shell in the core, so the edges leave out any 4f levels.", "By our own rule, a cell is partly crystallised if its cations' strongest Bragg peak is over half a perfect crystal's. Glassy ones have 0.15 to 0.4 of it, and some lie between.", "The hybrid's gaps of these glasses can miss those of real films by about 2 eV either way. Silica's is 9.9 eV against a measured 8.9 (Afanas'ev and Stesmans, 2000)."], "quench_ps": 13.8, "partly_crystallised": true, "density_g_cm3": 8.247, "optical_permittivity_zz": 3.978, "gap_ev": {"r2scan": 4.01, "hse06": 5.093, "dielectric_dependent_pbe0": 5.847, "dielectric_dependent_pbe0_with_vibrations": 5.576}, "cations": {"Ho": {"anions_around": 6.361, "median_bond_angstrom": 2.275}, "Ti": {"anions_around": 5.5, "median_bond_angstrom": 1.92}}, "largest_force_left_ev_angstrom": 0.056, "structure_from_learned_potential": {"lattice_angstrom": [[11.358, 0.0, 0.0], [0.0, 11.358, 0.0], [0.0, 0.0, 11.358]], "sites_fractional": [["Ho", 0.3567, 0.4685, 0.2806], ["O", 0.7167, 0.1725, 0.7831], ["Ho", 0.0898, 0.7328, 0.9013], ["Ti", 0.8685, 0.6742, 0.6852], ["Ho", 0.3284, 0.3604, 0.5713], ["O", 0.9899, 0.3808, 0.9568], ["O", 0.9961, 0.1038, 0.8648], ["Ho", 0.5822, 0.5202, 0.4728], ["O", 0.6582, 0.0847, 0.5622], ["O", 0.7242, 0.9344, 0.9384], ["O", 0.2022, 0.5007, 0.6469], ["Ho", 0.0894, 0.3029, 0.3798], ["O", 0.2407, 0.2853, 0.7475], ["O", 0.9429, 0.6874, 0.5406], ["O", 0.9536, 0.5848, 0.7965], ["Ho", 0.594, 0.2202, 0.4066], ["Ho", 0.8538, 0.3589, 0.585], ["Ho", 0.5844, 0.7735, 0.9064], ["Ho", 0.596, 0.8955, 0.6276], ["Ho", 0.1108, 0.4009, 0.1059], ["O", 0.4735, 0.7088, 0.0555], ["Ho", 0.842, 0.1587, 0.2091], ["O", 0.4645, 0.6228, 0.3581], ["O", 0.4203, 0.8612, 0.2542], ["Ho", 0.6372, 0.3464, 0.0863], ["O", 0.7327, 0.6961, 0.0087], ["O", 0.7162, 0.0702, 0.323], ["O", 0.1577, 0.7905, 0.1138], ["Ti", 0.5858, 0.1802, 0.6746], ["Ho", 0.833, 0.7528, 0.3826], ["O", 0.2328, 0.7301, 0.573], ["Ho", 0.5794, 0.9323, 0.3326], ["Ho", 0.8787, 0.9406, 0.8026], ["Ho", 0.83, 0.8522, 0.0898], ["O", 0.9032, 0.216, 0.4499], ["Ti", 0.3409, 0.2622, 0.8736], ["O", 0.236, 0.6068, 0.8632], ["Ho", 0.8539, 0.4458, 0.2888], ["Ho", 0.0885, 0.9066, 0.2684], ["O", 0.2236, 0.0037, 0.6584], ["Ho", 0.8364, 0.038, 0.4848], ["O", 0.4965, 0.4733, 0.1337], ["O", 0.2261, 0.0182, 0.1507], ["Ho", 0.1118, 0.5796, 0.4894], ["O", 0.2088, 0.9343, 0.4164], ["O", 0.2825, 0.1216, 0.918], ["O", 0.2401, 0.3005, 0.2225], ["O", 0.7521, 0.7904, 0.7275], ["Ho", 0.3466, 0.6402, 0.7073], ["Ho", 0.343, 0.8537, 0.0855], ["O", 0.5033, 0.5841, 0.8508], ["O", 0.4903, 0.2139, 0.0417], ["O", 0.7581, 0.4982, 0.1328], ["O", 0.7312, 0.5816, 0.3622], ["O", 0.9956, 0.7996, 0.7347], ["Ho", 0.0877, 0.8727, 0.5724], ["O", 0.2194, 0.8797, 0.9101], ["O", 0.9586, 0.021, 0.6361], ["O", 0.709, 0.308, 0.2698], ["Ho", 0.375, 0.5504, 0.9964], ["Ho", 0.3289, 0.0632, 0.4906], ["O", 0.2409, 0.556, 0.1437], ["O", 0.473, 0.9383, 0.9651], ["O", 0.4589, 0.9057, 0.4953], ["O", 0.4882, 0.2906, 0.7969], ["O", 0.958, 0.0092, 0.1563], ["O", 0.9507, 0.7506, 0.2216], ["O", 0.9775, 0.2932, 0.2148], ["Ho", 0.3506, 0.9607, 0.8025], ["O", 0.7569, 0.5466, 0.6505], ["Ho", 0.6175, 0.6371, 0.1799], ["Ho", 0.115, 0.4424, 0.8059], ["O", 0.1923, 0.2084, 0.513], ["Ho", 0.3359, 0.7752, 0.4037], ["O", 0.9607, 0.9059, 0.4171], ["Ho", 0.605, 0.4539, 0.7595], ["O", 0.4508, 0.1979, 0.5719], ["O", 0.6555, 0.3291, 0.5865], ["O", 0.5247, 0.0454, 0.7516], ["Ho", 0.3535, 0.1577, 0.1673], ["O", 0.1612, 0.7049, 0.3374], ["O", 0.6987, 0.809, 0.2339], ["Ho", 0.1005, 0.0123, 0.9998], ["O", 0.2664, 0.3777, 0.9593], ["O", 0.4618, 0.8039, 0.7421], ["O", 0.2282, 0.4407, 0.4221], ["O", 0.7538, 0.1866, 0.0397], ["Ti", 0.0917, 0.6544, 0.1871], ["O", 0.478, 0.3771, 0.4025], ["O", 0.9697, 0.4429, 0.4652], ["Ho", 0.8526, 0.5429, 0.9707], ["O", 0.0274, 0.6025, 0.0367], ["O", 0.0366, 0.5122, 0.2551], ["Ho", 0.8657, 0.2512, 0.8858], ["O", 0.4609, 0.5092, 0.6218], ["O", 0.9679, 0.8721, 0.957], ["O", 0.7278, 0.405, 0.9044], ["Ho", 0.095, 0.1527, 0.687], ["O", 0.7107, 0.8662, 0.4759], ["O", 0.4537, 0.11, 0.3273], ["Ho", 0.6052, 0.0852, 0.9368], ["O", 0.977, 0.3124, 0.7194]]}, "structure_after_r2scan": {"lattice_angstrom": [[10.732, -0.012, 0.023], [-0.012, 11.536, -0.013], [0.023, -0.013, 11.581]], "sites_fractional": [["Ho", 0.3586, 0.4705, 0.2836], ["O", 0.7231, 0.1612, 0.7836], ["Ho", 0.0866, 0.7315, 0.9002], ["Ti", 0.8676, 0.6772, 0.6874], ["Ho", 0.3264, 0.3612, 0.5735], ["O", 0.9889, 0.3844, 0.96], ["O", 0.9937, 0.1002, 0.8648], ["Ho", 0.5851, 0.5261, 0.4759], ["O", 0.6591, 0.0838, 0.5607], ["O", 0.7233, 0.9329, 0.9373], ["O", 0.196, 0.5034, 0.6467], ["Ho", 0.088, 0.3034, 0.3843], ["O", 0.2445, 0.2946, 0.7475], ["O", 0.943, 0.6929, 0.5426], ["O", 0.949, 0.5877, 0.8003], ["Ho", 0.6, 0.2218, 0.4115], ["Ho", 0.8603, 0.3606, 0.5882], ["Ho", 0.5872, 0.7731, 0.9018], ["Ho", 0.5964, 0.8998, 0.6281], ["Ho", 0.1093, 0.4012, 0.1102], ["O", 0.4733, 0.7088, 0.0524], ["Ho", 0.8395, 0.1573, 0.201], ["O", 0.4626, 0.6219, 0.3621], ["O", 0.4226, 0.8608, 0.2556], ["Ho", 0.6333, 0.3461, 0.0813], ["O", 0.7346, 0.6971, 0.0147], ["O", 0.7228, 0.072, 0.3252], ["O", 0.1652, 0.7896, 0.1196], ["Ti", 0.5875, 0.1803, 0.6738], ["Ho", 0.8357, 0.754, 0.3808], ["O", 0.2354, 0.729, 0.5708], ["Ho", 0.5832, 0.9348, 0.3395], ["Ho", 0.8782, 0.9422, 0.8035], ["Ho", 0.8286, 0.8535, 0.0906], ["O", 0.8982, 0.2227, 0.4576], ["Ti", 0.3427, 0.2587, 0.8773], ["O", 0.2351, 0.6038, 0.8615], ["Ho", 0.8463, 0.4409, 0.2885], ["Ho", 0.0919, 0.9047, 0.2647], ["O", 0.2255, 0.9999, 0.6537], ["Ho", 0.8431, 0.0411, 0.484], ["O", 0.4947, 0.4749, 0.1337], ["O", 0.2323, 0.0222, 0.1462], ["Ho", 0.1123, 0.5808, 0.491], ["O", 0.2101, 0.9335, 0.4147], ["O", 0.2659, 0.1181, 0.8914], ["O", 0.2434, 0.3036, 0.2278], ["O", 0.7451, 0.7884, 0.7324], ["Ho", 0.3461, 0.6391, 0.707], ["Ho", 0.3511, 0.8574, 0.0864], ["O", 0.5071, 0.5857, 0.8489], ["O", 0.4731, 0.2132, 0.0291], ["O", 0.756, 0.4947, 0.1312], ["O", 0.7318, 0.5843, 0.3556], ["O", 0.9977, 0.7993, 0.7357], ["Ho", 0.0864, 0.8713, 0.5701], ["O", 0.22, 0.8749, 0.9156], ["O", 0.96, 0.019, 0.6376], ["O", 0.7014, 0.3007, 0.2585], ["Ho", 0.3748, 0.552, 0.9961], ["Ho", 0.3275, 0.0629, 0.4937], ["O", 0.2416, 0.5525, 0.1447], ["O", 0.4737, 0.9367, 0.9579], ["O", 0.4584, 0.9073, 0.4963], ["O", 0.4938, 0.2874, 0.7963], ["O", 0.9583, 0.0071, 0.1525], ["O", 0.9502, 0.7574, 0.2202], ["O", 0.9777, 0.2908, 0.2189], ["Ho", 0.3469, 0.9539, 0.8], ["O", 0.7545, 0.5458, 0.6456], ["Ho", 0.6198, 0.6388, 0.1787], ["Ho", 0.1183, 0.4418, 0.8092], ["O", 0.1877, 0.209, 0.5187], ["Ho", 0.3374, 0.7758, 0.4042], ["O", 0.9629, 0.9063, 0.4144], ["Ho", 0.6058, 0.4532, 0.7573], ["O", 0.4501, 0.2011, 0.5705], ["O", 0.6596, 0.3248, 0.5942], ["O", 0.5213, 0.0444, 0.7479], ["Ho", 0.3563, 0.1608, 0.1776], ["O", 0.1601, 0.6989, 0.3389], ["O", 0.6975, 0.8104, 0.2379], ["Ho", 0.1017, 0.01, 0.9973], ["O", 0.2659, 0.3769, 0.9592], ["O", 0.4607, 0.8026, 0.7404], ["O", 0.2275, 0.4388, 0.4254], ["O", 0.75, 0.1846, 0.0358], ["Ti", 0.0925, 0.6546, 0.1856], ["O", 0.4873, 0.3816, 0.4059], ["O", 0.9661, 0.4455, 0.4595], ["Ho", 0.8498, 0.5414, 0.9718], ["O", 0.0254, 0.6097, 0.0364], ["O", 0.0263, 0.5138, 0.2454], ["Ho", 0.8664, 0.2515, 0.8852], ["O", 0.461, 0.5078, 0.6242], ["O", 0.9677, 0.873, 0.9554], ["O", 0.7232, 0.4011, 0.9059], ["Ho", 0.1034, 0.15, 0.6991], ["O", 0.7137, 0.8674, 0.4777], ["O", 0.4549, 0.112, 0.3335], ["Ho", 0.6032, 0.0839, 0.9288], ["O", 0.9782, 0.3106, 0.726]]}, "run_times": ["r²SCAN and HSE06 on the channel's crystal in our DFT code (8 atoms): 44 s on 16 vCPUs (Intel Xeon).", "melt, quench and vibrations of the glass with PET-MAD, 6 runs (102 atoms): 1,034 to 1,215 s each on 4 vCPUs (Intel Xeon).", "r²SCAN relaxation of the glass in our DFT code, 6 runs (102 atoms): 118 to 416 s each on 16 vCPUs (AMD EPYC, Intel Xeon).", "levels of the glass in our DFT code, once with HSE06 and twice with dielectric-dependent PBE0, 6 runs (102 atoms): 356 to 651 s each on 16 vCPUs (AMD EPYC, Intel Xeon).", "melt and quench of the insulator on the channel with PET-MAD, 10 runs (224 atoms): 437 to 1,447 s each on 16 vCPUs (AMD EPYC, Intel Xeon).", "r²SCAN relaxation of the stack in our DFT code, 10 runs (224 atoms): 408 to 988 s each on 16 vCPUs (AMD EPYC, Intel Xeon)."]}